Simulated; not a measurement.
{"series": "Core levels after adsorption of SiMe2(NMe2)2 on amorphous SiO₂", "what_changes": "how the surface is ended", "about": "These values are gathered from the members' own records, and the series may have further members that aren't given here. A pair of members is compared in the methods that have both. The methods disagree on it if two put it in opposite orders, each by more than any stated margin, and it's otherwise too close to tell if one is within that margin. Signs are counted likewise. A percentage is null where the mean size is within the margin. Agreement between methods doesn't show that they're right.", "quantities": [{"quantity": "Si 2p3/2 binding energy from the clean face's vacuum level, in eV", "methods_and_checks": ["Plane-wave PAW DFT in VASP 6.6.1, as the difference of total energies with and without a core hole, corrected on a surface for the hole's periodic images. Each functional takes the same structure, which r²SCAN+rVV10 in our DFT code relaxed, mostly from a learned potential's proposal. Each element's binding energies are tied to one measured line, so the functionals' agreement on their size shows little, and it's their changes between members that test them. The runs have a frozen core, and on our test molecules r²SCAN's 2p shifts of Al, Si, P and S were on average 6 to 7% larger than all-electron PySCF's, by up to 0.6 eV, and some metals' were off by as large a share or more. A small shift whose initial- and final-state parts nearly cancel can be off by a larger one. A member with unlike atoms of an element gives the sort that its note names. Unless the quantity names an element, that atom can be of another element from one member to the next, as the one that binds comes first. Outside metals each face has its own zero, its vacuum level, so a change of binding energy between faces includes that of their potentials, and spectra wouldn't show it as it stands. Members can differ in their site and coverage, and their own records have the known errors."], "members": [{"member": "amorphous SiO₂ with 4.1 OH per nm²", "note": "2p3/2 of Si in SiMe2(NMe2)2 (which has no bond to the surface), bonded to 2 N and 2 C; its sort is unchecked against measurements", "r²SCAN": 106.87, "HSE06": 106.91, "PBEsol": 106.81}, {"member": "dried amorphous SiO₂, with strained, exposed Si and 1.4 free OH per nm²", "note": "2p3/2 of Si in SiMe2(NMe2)2, bonded to 2 N and 2 C; its sort is unchecked against measurements", "r²SCAN": 107.43, "HSE06": 107.49, "PBEsol": 107.33}], "agreement": {"margin": 0.1, "all methods": {"on_each_member's_sign": {"agree": 2, "disagree": 0}, "on_each_pair's_order": {"agree": 1, "disagree": 0}}, "HSE06 against r²SCAN": {"on_each_member's_sign": {"agree": 2, "disagree": 0}, "on_each_pair's_order": {"agree": 1, "disagree": 0}, "mean_difference": 0.05, "mean_absolute_difference_as_percent_of_the_mean_size": 0.0, "mean_absolute_difference_in_changes_between_members_as_percent_of_their_mean_size": 3.6}, "PBEsol against r²SCAN": {"on_each_member's_sign": {"agree": 2, "disagree": 0}, "on_each_pair's_order": {"agree": 1, "disagree": 0}, "mean_difference": -0.08, "mean_absolute_difference_as_percent_of_the_mean_size": 0.1, "mean_absolute_difference_in_changes_between_members_as_percent_of_their_mean_size": 7.1}}}, {"quantity": "shift from free SiMe2(NMe2)2's Si bonded to 2 N and 2 C, in eV", "methods_and_checks": ["Plane-wave PAW DFT in VASP 6.6.1, as the difference of total energies with and without a core hole, corrected on a surface for the hole's periodic images. Each functional takes the same structure, which r²SCAN+rVV10 in our DFT code relaxed, mostly from a learned potential's proposal. Each element's binding energies are tied to one measured line, so the functionals' agreement on their size shows little, and it's their changes between members that test them. The runs have a frozen core, and on our test molecules r²SCAN's 2p shifts of Al, Si, P and S were on average 6 to 7% larger than all-electron PySCF's, by up to 0.6 eV, and some metals' were off by as large a share or more. A small shift whose initial- and final-state parts nearly cancel can be off by a larger one. A member with unlike atoms of an element gives the sort that its note names. Unless the quantity names an element, that atom can be of another element from one member to the next, as the one that binds comes first. Outside metals each face has its own zero, its vacuum level, so a change of binding energy between faces includes that of their potentials, and spectra wouldn't show it as it stands. Members can differ in their site and coverage, and their own records have the known errors."], "members": [{"member": "amorphous SiO₂ with 4.1 OH per nm²", "note": "2p3/2 of Si in SiMe2(NMe2)2 (which has no bond to the surface), bonded to 2 N and 2 C; counted from free SiMe2(NMe2)2's Si bonded to 2 N and 2 C; its sort is unchecked against measurements", "r²SCAN": 0.93, "HSE06": 0.94, "PBEsol": 0.91}, {"member": "dried amorphous SiO₂, with strained, exposed Si and 1.4 free OH per nm²", "note": "2p3/2 of Si in SiMe2(NMe2)2, bonded to 2 N and 2 C; counted from free SiMe2(NMe2)2's Si bonded to 2 N and 2 C; its sort is unchecked against measurements", "r²SCAN": 1.49, "HSE06": 1.52, "PBEsol": 1.43}], "agreement": {"margin": 0.1, "all methods": {"on_each_member's_sign": {"agree": 2, "disagree": 0}, "on_each_pair's_order": {"agree": 1, "disagree": 0}}, "HSE06 against r²SCAN": {"on_each_member's_sign": {"agree": 2, "disagree": 0}, "on_each_pair's_order": {"agree": 1, "disagree": 0}, "mean_difference": 0.02, "mean_absolute_difference_as_percent_of_the_mean_size": 1.7, "mean_absolute_difference_in_changes_between_members_as_percent_of_their_mean_size": 3.6}, "PBEsol against r²SCAN": {"on_each_member's_sign": {"agree": 2, "disagree": 0}, "on_each_pair's_order": {"agree": 1, "disagree": 0}, "mean_difference": -0.04, "mean_absolute_difference_as_percent_of_the_mean_size": 3.3, "mean_absolute_difference_in_changes_between_members_as_percent_of_their_mean_size": 7.1}}}, {"quantity": "N 1s binding energy from the clean face's vacuum level, in eV", "methods_and_checks": ["Plane-wave PAW DFT in VASP 6.6.1, as the difference of total energies with and without a core hole, corrected on a surface for the hole's periodic images. Each functional takes the same structure, which r²SCAN+rVV10 in our DFT code relaxed, mostly from a learned potential's proposal. Each element's binding energies are tied to one measured line, so the functionals' agreement on their size shows little, and it's their changes between members that test them. The runs have a frozen core, and on our test molecules r²SCAN's 2p shifts of Al, Si, P and S were on average 6 to 7% larger than all-electron PySCF's, by up to 0.6 eV, and some metals' were off by as large a share or more. A small shift whose initial- and final-state parts nearly cancel can be off by a larger one. A member with unlike atoms of an element gives the sort that its note names. Unless the quantity names an element, that atom can be of another element from one member to the next, as the one that binds comes first. Outside metals each face has its own zero, its vacuum level, so a change of binding energy between faces includes that of their potentials, and spectra wouldn't show it as it stands. Members can differ in their site and coverage, and their own records have the known errors."], "members": [{"member": "amorphous SiO₂ with 4.1 OH per nm²", "note": "1s of N in SiMe2(NMe2)2 (which has no bond to the surface), bonded to 2 C and Si; its sort is unchecked against measurements", "r²SCAN": 404.67, "HSE06": 404.72, "PBEsol": 404.81}, {"member": "dried amorphous SiO₂, with strained, exposed Si and 1.4 free OH per nm²", "note": "1s of N in SiMe2(NMe2)2, bonded to 2 C and Si, and to Si of the surface; its sort is unchecked against measurements", "r²SCAN": 406.06, "HSE06": 406.15, "PBEsol": 406.13}], "agreement": {"margin": 0.1, "all methods": {"on_each_member's_sign": {"agree": 2, "disagree": 0}, "on_each_pair's_order": {"agree": 1, "disagree": 0}}, "HSE06 against r²SCAN": {"on_each_member's_sign": {"agree": 2, "disagree": 0}, "on_each_pair's_order": {"agree": 1, "disagree": 0}, "mean_difference": 0.07, "mean_absolute_difference_as_percent_of_the_mean_size": 0.0, "mean_absolute_difference_in_changes_between_members_as_percent_of_their_mean_size": 2.9}, "PBEsol against r²SCAN": {"on_each_member's_sign": {"agree": 2, "disagree": 0}, "on_each_pair's_order": {"agree": 1, "disagree": 0}, "mean_difference": 0.105, "mean_absolute_difference_as_percent_of_the_mean_size": 0.0, "mean_absolute_difference_in_changes_between_members_as_percent_of_their_mean_size": 5.0}}}, {"quantity": "shift from free SiMe2(NMe2)2's N bonded to 2 C and Si, in eV", "methods_and_checks": ["Plane-wave PAW DFT in VASP 6.6.1, as the difference of total energies with and without a core hole, corrected on a surface for the hole's periodic images. Each functional takes the same structure, which r²SCAN+rVV10 in our DFT code relaxed, mostly from a learned potential's proposal. Each element's binding energies are tied to one measured line, so the functionals' agreement on their size shows little, and it's their changes between members that test them. The runs have a frozen core, and on our test molecules r²SCAN's 2p shifts of Al, Si, P and S were on average 6 to 7% larger than all-electron PySCF's, by up to 0.6 eV, and some metals' were off by as large a share or more. A small shift whose initial- and final-state parts nearly cancel can be off by a larger one. A member with unlike atoms of an element gives the sort that its note names. Unless the quantity names an element, that atom can be of another element from one member to the next, as the one that binds comes first. Outside metals each face has its own zero, its vacuum level, so a change of binding energy between faces includes that of their potentials, and spectra wouldn't show it as it stands. Members can differ in their site and coverage, and their own records have the known errors."], "members": [{"member": "amorphous SiO₂ with 4.1 OH per nm²", "note": "1s of N in SiMe2(NMe2)2 (which has no bond to the surface), bonded to 2 C and Si; counted from free SiMe2(NMe2)2's N bonded to 2 C and Si; its sort is unchecked against measurements", "r²SCAN": 1.02, "HSE06": 1.04, "PBEsol": 0.99}, {"member": "dried amorphous SiO₂, with strained, exposed Si and 1.4 free OH per nm²", "note": "1s of N in SiMe2(NMe2)2, bonded to 2 C and Si, and to Si of the surface; counted from free SiMe2(NMe2)2's N bonded to 2 C and Si; its sort is unchecked against measurements", "r²SCAN": 2.41, "HSE06": 2.47, "PBEsol": 2.32}], "agreement": {"margin": 0.1, "all methods": {"on_each_member's_sign": {"agree": 2, "disagree": 0}, "on_each_pair's_order": {"agree": 1, "disagree": 0}}, "HSE06 against r²SCAN": {"on_each_member's_sign": {"agree": 2, "disagree": 0}, "on_each_pair's_order": {"agree": 1, "disagree": 0}, "mean_difference": 0.04, "mean_absolute_difference_as_percent_of_the_mean_size": 2.3, "mean_absolute_difference_in_changes_between_members_as_percent_of_their_mean_size": 2.9}, "PBEsol against r²SCAN": {"on_each_member's_sign": {"agree": 2, "disagree": 0}, "on_each_pair's_order": {"agree": 1, "disagree": 0}, "mean_difference": -0.06, "mean_absolute_difference_as_percent_of_the_mean_size": 3.5, "mean_absolute_difference_in_changes_between_members_as_percent_of_their_mean_size": 4.3}}}, {"quantity": "C 1s binding energy from the clean face's vacuum level, in eV", "methods_and_checks": ["Plane-wave PAW DFT in VASP 6.6.1, as the difference of total energies with and without a core hole, corrected on a surface for the hole's periodic images. Each functional takes the same structure, which r²SCAN+rVV10 in our DFT code relaxed, mostly from a learned potential's proposal. Each element's binding energies are tied to one measured line, so the functionals' agreement on their size shows little, and it's their changes between members that test them. The runs have a frozen core, and on our test molecules r²SCAN's 2p shifts of Al, Si, P and S were on average 6 to 7% larger than all-electron PySCF's, by up to 0.6 eV, and some metals' were off by as large a share or more. A small shift whose initial- and final-state parts nearly cancel can be off by a larger one. A member with unlike atoms of an element gives the sort that its note names. Unless the quantity names an element, that atom can be of another element from one member to the next, as the one that binds comes first. Outside metals each face has its own zero, its vacuum level, so a change of binding energy between faces includes that of their potentials, and spectra wouldn't show it as it stands. Members can differ in their site and coverage, and their own records have the known errors."], "members": [{"member": "amorphous SiO₂ with 4.1 OH per nm²", "note": "1s of C in SiMe2(NMe2)2 (which has no bond to the surface), bonded to 3 H and N; its sort is unchecked against measurements", "r²SCAN": 291.42, "HSE06": 291.44, "PBEsol": 291.36}, {"member": "dried amorphous SiO₂, with strained, exposed Si and 1.4 free OH per nm²", "note": "1s of C in SiMe2(NMe2)2, bonded to 3 H and Si; the mean of 1 at 290.25 and 1 at 290.75 in r²SCAN; its sort is unchecked against measurements", "r²SCAN": 290.5, "HSE06": 290.54, "PBEsol": 290.49}]}, {"quantity": "shift from free SiMe2(NMe2)2's C bonded to 3 H and N, in eV", "methods_and_checks": ["Plane-wave PAW DFT in VASP 6.6.1, as the difference of total energies with and without a core hole, corrected on a surface for the hole's periodic images. Each functional takes the same structure, which r²SCAN+rVV10 in our DFT code relaxed, mostly from a learned potential's proposal. Each element's binding energies are tied to one measured line, so the functionals' agreement on their size shows little, and it's their changes between members that test them. The runs have a frozen core, and on our test molecules r²SCAN's 2p shifts of Al, Si, P and S were on average 6 to 7% larger than all-electron PySCF's, by up to 0.6 eV, and some metals' were off by as large a share or more. A small shift whose initial- and final-state parts nearly cancel can be off by a larger one. A member with unlike atoms of an element gives the sort that its note names. Unless the quantity names an element, that atom can be of another element from one member to the next, as the one that binds comes first. Outside metals each face has its own zero, its vacuum level, so a change of binding energy between faces includes that of their potentials, and spectra wouldn't show it as it stands. Members can differ in their site and coverage, and their own records have the known errors."], "members": [{"member": "amorphous SiO₂ with 4.1 OH per nm²", "note": "1s of C in SiMe2(NMe2)2 (which has no bond to the surface), bonded to 3 H and N; counted from free SiMe2(NMe2)2's C bonded to 3 H and N; its sort is unchecked against measurements", "r²SCAN": 0.38, "HSE06": 0.4, "PBEsol": 0.34}, {"member": "dried amorphous SiO₂, with strained, exposed Si and 1.4 free OH per nm²", "note": "1s of C in SiMe2(NMe2)2, bonded to 3 H and N; counted from free SiMe2(NMe2)2's C bonded to 3 H and N; its sort is unchecked against measurements", "r²SCAN": 0.82, "HSE06": 0.85, "PBEsol": 0.76}], "agreement": {"margin": 0.1, "all methods": {"on_each_member's_sign": {"agree": 2, "disagree": 0}, "on_each_pair's_order": {"agree": 1, "disagree": 0}}, "HSE06 against r²SCAN": {"on_each_member's_sign": {"agree": 2, "disagree": 0}, "on_each_pair's_order": {"agree": 1, "disagree": 0}, "mean_difference": 0.025, "mean_absolute_difference_as_percent_of_the_mean_size": 4.2, "mean_absolute_difference_in_changes_between_members_as_percent_of_their_mean_size": 2.3}, "PBEsol against r²SCAN": {"on_each_member's_sign": {"agree": 2, "disagree": 0}, "on_each_pair's_order": {"agree": 1, "disagree": 0}, "mean_difference": -0.05, "mean_absolute_difference_as_percent_of_the_mean_size": 8.3, "mean_absolute_difference_in_changes_between_members_as_percent_of_their_mean_size": 4.5}}}, {"quantity": "shift from free SiMe2(NMe2)2's C bonded to 3 H and Si, in eV", "methods_and_checks": ["Plane-wave PAW DFT in VASP 6.6.1, as the difference of total energies with and without a core hole, corrected on a surface for the hole's periodic images. Each functional takes the same structure, which r²SCAN+rVV10 in our DFT code relaxed, mostly from a learned potential's proposal. Each element's binding energies are tied to one measured line, so the functionals' agreement on their size shows little, and it's their changes between members that test them. The runs have a frozen core, and on our test molecules r²SCAN's 2p shifts of Al, Si, P and S were on average 6 to 7% larger than all-electron PySCF's, by up to 0.6 eV, and some metals' were off by as large a share or more. A small shift whose initial- and final-state parts nearly cancel can be off by a larger one. A member with unlike atoms of an element gives the sort that its note names. Unless the quantity names an element, that atom can be of another element from one member to the next, as the one that binds comes first. Outside metals each face has its own zero, its vacuum level, so a change of binding energy between faces includes that of their potentials, and spectra wouldn't show it as it stands. Members can differ in their site and coverage, and their own records have the known errors."], "members": [{"member": "amorphous SiO₂ with 4.1 OH per nm²", "note": "1s of C in SiMe2(NMe2)2 (which has no bond to the surface), bonded to 3 H and Si; counted from free SiMe2(NMe2)2's C bonded to 3 H and Si; its sort is unchecked against measurements", "r²SCAN": 0.73, "HSE06": 0.73, "PBEsol": 0.69}, {"member": "dried amorphous SiO₂, with strained, exposed Si and 1.4 free OH per nm²", "note": "1s of C in SiMe2(NMe2)2, bonded to 3 H and Si; the mean of 1 at 0.67 and 1 at 1.17 in r²SCAN; counted from free SiMe2(NMe2)2's C bonded to 3 H and Si; its sort is unchecked against measurements", "r²SCAN": 0.92, "HSE06": 0.94, "PBEsol": 0.86}], "agreement": {"margin": 0.1, "all methods": {"on_each_member's_sign": {"agree": 2, "disagree": 0}, "on_each_pair's_order": {"agree": 1, "disagree": 0}}, "HSE06 against r²SCAN": {"on_each_member's_sign": {"agree": 2, "disagree": 0}, "on_each_pair's_order": {"agree": 1, "disagree": 0}, "mean_difference": 0.01, "mean_absolute_difference_as_percent_of_the_mean_size": 1.2, "mean_absolute_difference_in_changes_between_members_as_percent_of_their_mean_size": 10.5}, "PBEsol against r²SCAN": {"on_each_member's_sign": {"agree": 2, "disagree": 0}, "on_each_pair's_order": {"agree": 1, "disagree": 0}, "mean_difference": -0.05, "mean_absolute_difference_as_percent_of_the_mean_size": 6.1, "mean_absolute_difference_in_changes_between_members_as_percent_of_their_mean_size": 10.5}}}]}